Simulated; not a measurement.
{"series": "Core levels after adsorption of compounds of Ti on amorphous HfO₂ with 6.7 OH per nm²", "what_changes": "the ligands", "about": "These values are gathered from the members' own records, and the series may have further members that aren't given here. A pair of members is compared in the methods that have both. The methods disagree on it if two put it in opposite orders, each by more than any stated margin, and it's otherwise too close to tell if one is within that margin. Signs are counted likewise. A percentage is null where the mean size is within the margin. Agreement between methods doesn't show that they're right.", "quantities": [{"quantity": "Ti 2p3/2 binding energy from the clean face's vacuum level, in eV", "methods_and_checks": ["Plane-wave PAW DFT in VASP 6.6.1, as the difference of total energies with and without a core hole, corrected on a surface for the hole's periodic images. Each functional takes the same structure, which r²SCAN+rVV10 in our DFT code relaxed, mostly from a learned potential's proposal. Each element's binding energies are tied to one measured line, so the functionals' agreement on their size shows little, and it's their changes between members that test them. The runs have a frozen core, and on our test molecules r²SCAN's 2p shifts of Al, Si, P and S were on average 6 to 7% larger than all-electron PySCF's, by up to 0.6 eV, and some metals' were off by as large a share or more. A small shift whose initial- and final-state parts nearly cancel can be off by a larger one. A member with unlike atoms of an element gives the sort that its note names. Unless the quantity names an element, that atom can be of another element from one member to the next, as the one that binds comes first. Outside metals each face has its own zero, its vacuum level, so a change of binding energy between faces includes that of their potentials, and spectra wouldn't show it as it stands. Members can differ in their site and coverage, and their own records have the known errors."], "members": [{"member": "TiF4", "note": "2p3/2 of Ti in TiF4, bonded to 4 F, and to 2 O of the surface; its own record has a doubt; its sort is unchecked against measurements. Its energy was slow to settle, probably as electrons drifted into a level that the hole pulls down, so every functional's value may include some or all of that transfer. Its values, but for PBEsol's, are from a second start, which stops sooner, with less transfer of electrons, and where a transfer is real the first may be the better.", "HSE06": 464.23, "PBEsol": 463.3}, {"member": "TiCl4", "note": "2p3/2 of Ti in TiCl4, bonded to 4 Cl, and to O of the surface; its sort is unchecked against measurements", "r²SCAN": 462.04, "HSE06": 462.09, "PBEsol": 461.64}, {"member": "TiI4", "note": "Its energy was slow to settle, probably as electrons drifted into a level that the hole pulls down, so every functional's value may include some or all of that transfer.", "r²SCAN": 461.79, "HSE06": 461.9, "PBEsol": 461.41}, {"member": "Ti(OMe)4", "note": "2p3/2 of Ti in Ti(OMe)4, bonded to 4 O, and to 2 O of the surface; its own record has a doubt; its sort is unchecked against measurements. Its energy was slow to settle, probably as electrons drifted into a level that the hole pulls down, so every functional's value may include some or all of that transfer.", "HSE06": 462.64, "PBEsol": 461.9}]}, {"quantity": "shift of the named atom's line from the free molecule's, in eV", "methods_and_checks": ["Plane-wave PAW DFT in VASP 6.6.1, as the difference of total energies with and without a core hole, corrected on a surface for the hole's periodic images. Each functional takes the same structure, which r²SCAN+rVV10 in our DFT code relaxed, mostly from a learned potential's proposal. Each element's binding energies are tied to one measured line, so the functionals' agreement on their size shows little, and it's their changes between members that test them. The runs have a frozen core, and on our test molecules r²SCAN's 2p shifts of Al, Si, P and S were on average 6 to 7% larger than all-electron PySCF's, by up to 0.6 eV, and some metals' were off by as large a share or more. A small shift whose initial- and final-state parts nearly cancel can be off by a larger one. A member with unlike atoms of an element gives the sort that its note names. Unless the quantity names an element, that atom can be of another element from one member to the next, as the one that binds comes first. Outside metals each face has its own zero, its vacuum level, so a change of binding energy between faces includes that of their potentials, and spectra wouldn't show it as it stands. Members can differ in their site and coverage, and their own records have the known errors."], "members": [{"member": "TiF4", "note": "2p3/2 of Ti in TiF4, bonded to 4 F, and to 2 O of the surface; counted from free TiF4's Ti bonded to 4 F; its own record has a doubt; its sort is unchecked against measurements. Its energy was slow to settle, probably as electrons drifted into a level that the hole pulls down, so every functional's value may include some or all of that transfer. Its values, but for PBEsol's, are from a second start, which stops sooner, with less transfer of electrons, and where a transfer is real the first may be the better.", "HSE06": -3.41, "PBEsol": -3.64}, {"member": "TiCl4", "note": "2p3/2 of Ti in TiCl4, bonded to 4 Cl, and to O of the surface; counted from free TiCl4's Ti bonded to 4 Cl; its sort is unchecked against measurements", "r²SCAN": -2.92, "HSE06": -2.87, "PBEsol": -2.91}, {"member": "TiI4", "note": "Its energy was slow to settle, probably as electrons drifted into a level that the hole pulls down, so every functional's value may include some or all of that transfer.", "r²SCAN": -1.35, "HSE06": -1.18, "PBEsol": -1.41}, {"member": "Ti(OMe)4", "note": "2p3/2 of Ti in Ti(OMe)4, bonded to 4 O, and to 2 O of the surface; counted from free Ti(OMe)4's Ti bonded to 4 O; its own record has a doubt; its sort is unchecked against measurements. Its energy was slow to settle, probably as electrons drifted into a level that the hole pulls down, so every functional's value may include some or all of that transfer.", "HSE06": -0.18, "PBEsol": -0.41}]}, {"quantity": "shift from the substrate's own line, of a surface atom that the species has changed, in eV", "methods_and_checks": ["Plane-wave PAW DFT in VASP 6.6.1, as the difference of total energies with and without a core hole, corrected on a surface for the hole's periodic images. Each functional takes the same structure, which r²SCAN+rVV10 in our DFT code relaxed, mostly from a learned potential's proposal. Each element's binding energies are tied to one measured line, so the functionals' agreement on their size shows little, and it's their changes between members that test them. The runs have a frozen core, and on our test molecules r²SCAN's 2p shifts of Al, Si, P and S were on average 6 to 7% larger than all-electron PySCF's, by up to 0.6 eV, and some metals' were off by as large a share or more. A small shift whose initial- and final-state parts nearly cancel can be off by a larger one. A member with unlike atoms of an element gives the sort that its note names. Unless the quantity names an element, that atom can be of another element from one member to the next, as the one that binds comes first. Outside metals each face has its own zero, its vacuum level, so a change of binding energy between faces includes that of their potentials, and spectra wouldn't show it as it stands. Members can differ in their site and coverage, and their own records have the known errors."], "members": [{"member": "TiF4", "note": "4f7/2 of surface Hf bonded to 6 O, and to F of the species; its own record has a doubt; its sort is unchecked against measurements", "r²SCAN": 0.69, "HSE06": 0.74, "PBEsol": 0.63}, {"member": "TiCl4", "note": "4f7/2 of surface Hf bonded to 6 O, and to Cl of the species; its sort is unchecked against measurements", "r²SCAN": 0.75, "HSE06": 0.8, "PBEsol": 0.68}, {"member": "TiI4", "note": "4f7/2 of surface Hf bonded to 6 O, and to I of the species; its sort is unchecked against measurements", "r²SCAN": 0.35, "HSE06": 0.39, "PBEsol": 0.29}, {"member": "Ti(OMe)4", "note": "4f7/2 of surface Hf bonded to 6 O, and to O of the species; its sort is unchecked against measurements", "r²SCAN": -0.02, "HSE06": -0.01, "PBEsol": -0.04}], "agreement": {"margin": 0.1, "all methods": {"on_each_member's_sign": {"agree": 3, "disagree": 0, "too_close_to_tell": 1}, "on_each_pair's_order": {"agree": 5, "disagree": 0, "too_close_to_tell": 1}}, "HSE06 against r²SCAN": {"on_each_member's_sign": {"agree": 3, "disagree": 0, "too_close_to_tell": 1}, "on_each_pair's_order": {"agree": 5, "disagree": 0, "too_close_to_tell": 1}, "mean_difference": 0.0375, "mean_absolute_difference_as_percent_of_the_mean_size": 8.3, "mean_absolute_difference_in_changes_between_members_as_percent_of_their_mean_size": 4.9}, "PBEsol against r²SCAN": {"on_each_member's_sign": {"agree": 3, "disagree": 0, "too_close_to_tell": 1}, "on_each_pair's_order": {"agree": 5, "disagree": 0, "too_close_to_tell": 1}, "mean_difference": -0.0525, "mean_absolute_difference_as_percent_of_the_mean_size": 11.6, "mean_absolute_difference_in_changes_between_members_as_percent_of_their_mean_size": 5.7}}}]}